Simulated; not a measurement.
{"property": "migration barrier of a dopant or an impurity", "host": "NiSi", "host_structure": "orthorhombic", "guest": "Sn", "defect": "Sn on a site of Ni, paired with a vacancy of Ni", "definition": "The highest point of the lowest path that was found on which the guest can travel without end in at least one direction, counted from the defect's lowest form (a form is a relaxed local minimum). As for diffusion in equilibrium, the path needn't pass through that form, though a guest that starts there has to get out of it first. In r²SCAN that form isn't the plain pair here, but the same atoms rearranged: Sn 0.5 Å from a site of Si, with a site of Ni empty 2.3 Å from its own, and a host atom on another element's site. Only paths on which the vacancy stays within 4.3 Å of the guest's site count, so the path has any way that the vacancy needs round the guest as well as their exchange. At most one host atom may be on a site of another element, and it has to stay near the guest. It leaves out the energy to form the vacancy.", "method": "Plane-wave PAW DFT in our DFT code, on the host's r²SCAN lattice, with the supercell fixed and all atoms free. Forms were relaxed from many starts and joined by climbing-image elastic bands, in r²SCAN at 420 eV, in 96 sites with 2×2×2 k-points. In all it took 59 relaxations and 95 bands in r²SCAN. r²SCAN's barrier is from single points on the deciding structures, at 520 eV with 4×4×4 k-points. It has no spin polarisation. There is no zero-point, thermal, spin–orbit or added dispersion term.", "known_errors": "r²SCAN missed 10 measured activation energies of solutes in Cu and Al by 0.23 eV on average (at worst 0.56 too low). No other host was checked. The search can miss a lower form or path. A second one, with other random starts and twice the effort, moved 3 of 97 barriers by over 0.1 eV. VASP, on the same structures, came within 0.02 eV of 18 r²SCAN barriers of closed-shell defects in hosts with a gap, on average, and 0.11 at worst.", "migration_barrier_eV": {"r2SCAN": 2.48}, "r2SCAN_barrier_is_for_travel": "along [0 1 0]", "highest_hop_in_which_the_guest_moves": {"top_over_the_lowest_form_eV": {"r2SCAN": 2.24}, "top_over_its_own_lower_end_in_r2SCAN_as_relaxed_eV": 1.43}, "directions": {"about": "These are r²SCAN's as relaxed, and those by extent count from form A. Directions and planes are in the conventional cell, and stand for their equivalents, which together may span more dimensions than one path does. All but the lowest had a lighter search, and so are upper bounds.", "r2SCAN_barriers_by_extent_of_travel_eV": {"along [0 1 0]": 2.46, "within the (0 0 1) plane": 2.82, "in all three dimensions": 2.91}, "r2SCAN_top_of_the_lowest_path_over_the_lowest_pair_with_no_antisite_eV": 1.97}, "path": {"about": "Structures and energies here are r²SCAN's as relaxed, before the final single points, and energies count from form A. A letter stands for all of a form's copies by symmetry, and a hop may be taken either way. Up to five of the lowest forms are listed, with those on the path. Other atoms than those named may lie well off their sites.", "forms": {"A": {"r2SCAN_energy_eV": 0.0, "is": "Sn 0.5 Å from a site of Si, with a site of Ni empty 2.3 Å from its own, and a host atom on another element's site. Nearest to the guest are 4 Ni at 2.42 to 2.65 Å and 5 Si at 2.79 to 3.01 Å."}, "B": {"r2SCAN_energy_eV": 0.1, "is": "Sn 0.5 Å from a site of Si, with a site of Ni empty 2.3 Å from its own, and a host atom on another element's site. Nearest to the guest are 4 Ni at 2.41 to 2.64 Å, 5 Si at 2.67 to 3.00 Å and 1 Ni at 3.01 Å."}, "C": {"r2SCAN_energy_eV": 0.37, "is": "Sn 0.3 Å from a site of Si, with a site of Ni empty 2.4 Å from its own, and a host atom on another element's site. Nearest to the guest are 4 Ni at 2.37 to 2.62 Å and 3 Si at 2.62 to 2.68 Å."}, "D": {"r2SCAN_energy_eV": 0.49, "is": "Sn 0.4 Å from a site of Ni, with a site of Ni empty 4.2 Å from its own. Nearest to the guest are 3 Ni at 2.58 to 2.59 Å, 6 Si at 2.62 to 2.90 Å and 1 Ni at 2.85 Å."}, "E": {"r2SCAN_energy_eV": 0.57, "is": "Sn on a site of Si, with a site of Ni empty 2.3 Å from its own, and a host atom on another element's site. Nearest to the guest are 4 Ni at 2.44 to 2.59 Å and 4 Si at 2.60 to 3.03 Å."}, "F": {"r2SCAN_energy_eV": 0.82, "is": "Sn on a site of Ni, with a site of Ni empty 3.4 Å from its own. Nearest to the guest are 6 Si at 2.56 to 2.73 Å and 4 Ni at 2.62 to 2.83 Å."}, "G": {"r2SCAN_energy_eV": 0.82, "is": "Sn on a site of Ni, with a site of Ni empty 2.7 Å from its own. Nearest to the guest are 6 Si at 2.56 to 2.74 Å and 3 Ni at 2.62 to 2.65 Å."}, "H": {"r2SCAN_energy_eV": 2.06, "is": "Sn 0.9 Å from a site of Si, with a site of Ni empty 3.4 Å from its own. Nearest to the guest are 1 Ni at 2.38 Å, 2 Si at 2.49 to 2.57 Å, 2 Ni at 2.59 to 2.60 Å and 2 Si at 2.95 Å."}}, "hops": [{"hop": 1, "between": ["F", "H"], "largest_moves": "Sn by 1.8 Å and Si by 1.6 Å", "r2SCAN_energies_along_it_eV": [0.82, 1.1, 1.82, 2.14, 2.24, 2.17, 2.1, 2.06]}, {"hop": 2, "between": ["G", "F"], "largest_moves": "Ni by 2.8 Å", "r2SCAN_energies_along_it_eV": [0.82, 1.04, 1.81, 2.32, 2.46, 2.26, 1.73, 0.94, 0.82], "is_the_highest": true}, {"hop": 3, "between": ["G", "G"], "largest_moves": "Sn by 2.5 Å", "r2SCAN_energies_along_it_eV": [0.82, 0.98, 1.48, 1.7, 1.54, 1.21, 0.96, 0.82]}], "a_sequence_of_hops_that_repeats": [1, 1, 2, 3, 2], "at_the_highest_saddle": "Nearest to the guest are 6 Si at 2.56 to 2.78 Å and 4 Ni at 2.67 to 2.75 Å.", "r2SCAN_top_of_the_lowest_path_found_that_passes_through_A_as_relaxed_eV": 2.63}, "r2SCAN_as_relaxed_by_sites_in_the_supercell_eV": {"96": 2.46}, "structures": {"about": "The cells are the host's r²SCAN ones. The atoms are those within 4.5 Å of the guest, in Å from it, as r²SCAN relaxed them. The saddle needn't lie beside the lowest form.", "space_group": "Pnma (62)", "conventional_cell_ang": [[5.101, 0.0, 0.0], [0.0, 3.352, 0.0], [0.0, 0.0, 5.566]], "supercell_ang": [[0.0, 0.0, -11.131], [0.0, -10.057, -5.566], [-10.202, 0.0, -5.566]], "lowest_form": ["Sn 0.00 0.00 0.00", "Ni 1.29 -1.82 -0.94", "Ni -1.35 0.07 2.03", "Ni 1.24 1.90 -0.97", "Ni -1.36 -1.66 -1.55", "Si -1.38 1.83 -1.59", "Si -2.25 -1.63 0.68", "Si 0.30 -1.55 2.54", "Si -2.29 1.76 0.81", "Si 2.15 0.05 -2.10", "Si 0.32 1.68 2.55", "Si -0.42 -3.28 -0.26", "Si 2.86 -1.60 0.68", "Si 2.85 1.73 0.66", "Si 0.33 -1.64 -3.07", "Si -0.40 3.51 -0.19", "Si 0.45 1.78 -3.17", "Si -3.00 -0.03 -2.15", "Ni 1.27 -3.22 1.27", "Ni 1.28 3.34 1.28", "Ni -1.27 0.10 -3.59", "Si 2.11 0.07 3.35", "Ni -3.83 0.05 1.24", "Ni -1.28 -3.30 1.93", "Ni -1.28 3.45 1.96", "Ni 3.82 0.07 1.90", "Ni -3.81 1.75 -0.91", "Ni -3.91 -1.63 -0.85", "Ni 3.75 -1.61 -1.54", "Ni 3.75 1.74 -1.55"], "highest_saddle": ["Sn 0.00 0.00 0.00", "Si -1.91 -0.31 -1.67", "Si -0.95 1.97 1.39", "Si 2.20 1.41 -0.43", "Si -0.97 -2.02 1.46", "Ni -2.56 -0.30 0.71", "Ni 0.41 2.35 -1.27", "Ni 2.56 -0.40 0.80", "Si 1.69 -2.07 -0.59", "Ni -0.07 -1.83 -2.05", "Si 1.01 -0.32 2.57", "Si 0.86 -0.16 -3.31", "Ni 0.01 -3.57 0.08", "Si -1.71 3.09 -1.38", "Si 3.49 -0.35 -1.47", "Si -3.50 1.42 -0.49", "Ni -0.06 1.45 3.54", "Ni 2.51 1.42 -2.67", "Si 0.94 3.15 2.26", "Ni 2.50 1.43 2.84", "Si -3.49 -1.97 -0.52", "Ni -2.69 1.46 -2.73", "Ni -2.61 1.45 2.85", "Ni -0.08 -2.01 3.60", "Ni 2.48 -1.95 -2.74", "Ni 2.65 3.17 0.79", "Ni -2.67 3.18 0.76", "Si -1.63 -3.62 -1.44", "Ni 2.49 -2.03 2.90", "Ni -2.64 -2.07 -2.76", "Ni -2.64 -1.95 2.90", "Si 0.86 -3.66 2.29", "Si -1.66 -0.24 4.10", "Si -0.94 1.38 -4.14", "Ni -2.54 -3.61 0.76"]}, "warnings_in_any_run_including_those_set_aside": {"cutoff_below_recommended": "The cutoff of 420 eV is below the recommended 500 eV.", "neb_end_point": "The last end point has a residual force of 0.0714 eV/Å, so the barrier from this end point is underestimated."}, "run_times": ["a stretch of the search, which is many r²SCAN relaxations and elastic bands, in our DFT code, 8 runs (95 atoms): 308 to 6,591 s each on 16 vCPUs (AMD EPYC).", "r²SCAN single point, at the higher cutoff and on the finer mesh, in our DFT code, 6 runs (95 atoms): 168 to 249 s each on 16 vCPUs (AMD EPYC)."]}